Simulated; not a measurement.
{"formula": "CsSmMnSe3", "space_group": "Cmcm", "property": "lattice thermal conductivity", "of": {"temperature_K": 600}, "method": {"name": "the phonons' Boltzmann equation with three-phonon, four-phonon and isotope scattering but none by spins, and wave-like tunnelling between branches, on forces from r²SCAN+rVV10", "program": "Our DFT code, phono3py 4.13 and FourPhonon 1.3, with our own scripts for the force constants", "known_error": "In our test of r²SCAN near 300 K on 7 crystals with such strongly damped phonons, it was typically a factor of 1.4 from the measured value, and mostly too low. None of those was a metal or a magnet, or held hydrogen."}, "notes": ["The conductivity is a mean over directions, for the perfect lattice as it is at 0 K, whether or not that survives to this temperature.", "The force constants were fitted to the forces in 58 randomly displaced supercells, with Born charges found by perturbation theory in our DFT code with PBEsol+U, on the crystal as relaxed in that, with a U of 3.9 eV on Mn.", "The strongest bonds set the cubic forces' share, which says little of a loosely held atom.", "The carriers' medians are weighted by the heat that each mode carries, and that of the free path needn't be the product of the other two. These medians follow whichever modes still carry the heat, so more scattering can raise them.", "The carriers' speed along a direction is only its part that way, and the figures that name no direction are of the mean.", "Branches are counted from the lowest at each wavevector.", "The phonons' mesh has 750 wavevectors, and a listed mode's share of the heat is that of all its equivalent wavevectors together. The modes nearest Γ also stand for the longer waves that the mesh misses, so their shares, and those of the lowest frequencies, depend on the mesh. The four-phonon rates are sampled at random, so the lifetime and share of a mode that is scattered mostly that way can be far off.", "Tunnelling between branches is in the conductivity, and is left out of the shares of the heat and of the medians.", "The 4f levels of Sm, which scatter phonons and hold heat in a real crystal, are left out.", "An element's sites are numbered in the order in which the structure lists them.", "The heat capacity and the diffusivity too are the vibrations' alone.", "Wavevectors q are in the reciprocal axes of the conventional cell.", "Our tests of these vibrations against measurement had no crystal with a partly filled 4f shell in the core.", "The remaining notes are on the crystal's structure and ground state.", "Sm is calculated as trivalent, with its 4f electrons held in the core, so their moment and levels are left out. Its PAW file is pslibrary's, regenerated with an added f projector that was set by agreement with VASP.", "Sm's empty 4f level may really lie below the conduction band, and narrow the gap.", "Without a U, the gap in r²SCAN+rVV10 of a compound with moments on an open d shell can be several times too narrow.", "r²SCAN+rVV10 can choose the wrong magnetic order, or give one to a crystal that really has none."], "caution": "Some of these results are doubtful; see the notes after them.", "structure": {"cell": {"a": 4.231, "b": 15.733, "c": 11.189}, "sites": [["Cs", "4c", 0, 0.2606, 0.25], ["Sm", "4a", 0, 0, 0], ["Mn", "4c", 0, 0.5403, 0.25], ["Se", "4c", 0, 0.947, 0.25], ["Se", "8f", 0, 0.3786, 0.5593]], "relaxed_in": "r²SCAN+rVV10", "starting_structure": "a measured one from the Crystallography Open Database"}, "values": {"conductivity_W_per_m_K": 0.69, "conductivity_by_axis_W_per_m_K": {"a": 1.1, "b": 0.33, "c": 0.66}, "isotopically_pure_conductivity_W_per_m_K": 0.69, "conductivity_in_100_nm_grains_W_per_m_K": 0.6, "conductivity_by_axis_within_one_100_nm_grain_W_per_m_K": {"a": 0.93, "b": 0.28, "c": 0.6}, "frequency_below_which_heat_is_carried_in_100_nm_grains_cm-1": {"50%": 47, "90%": 140}, "percent_of_heat_by_the_lowest_three_branches_in_100_nm_grains": 43, "lattice_thermal_diffusivity_mm2_per_s": 0.52, "isochoric_heat_capacity_MJ_per_m3_K": 1.32, "heat_carriers": {"median_free_path_nm": 4.9, "median_speed_km_per_s": 1.4, "median_lifetime_ps": 3.9, "percent_of_heat_capacity_that_carries_half_the_heat": 2.7}, "heat_carriers_along_the_best_direction": {"median_speed_km_per_s": 1.2, "median_lifetime_ps": 3.5, "percent_of_heat_capacity_that_carries_half_the_heat": 2.2}, "heat_carriers_along_the_worst_direction": {"median_speed_km_per_s": 1.1, "median_lifetime_ps": 7.5, "percent_of_heat_capacity_that_carries_half_the_heat": 0.25}, "frequency_below_which_heat_is_carried_cm-1": {"50%": 41, "90%": 133}, "percent_of_heat_by_frequency_cm-1": {"0 to 20": 26, "20 to 40": 23, "40 to 60": 20, "60 to 80": 9, "80 to 100": 8, "100 to 120": 2, "120 to 140": 3, "140 to 160": 2, "160 to 180": 2, "over 180": 4}, "percent_of_heat_by_branch": {"1": 13, "2": 16, "3": 21, "4": 7, "5": 5, "6": 3, "7 to 36": 34}, "modes_that_carry_the_most_heat": [{"branch": 3, "at": "q = (1/15, 0, 0)", "equivalent_wavevectors": 2, "frequency_cm-1": 18, "speed_km_per_s": 3.3, "lifetime_ps": 41, "percent_of_heat": 4.4}, {"branch": 2, "at": "q = (1/15, 0, 1/5)", "equivalent_wavevectors": 4, "frequency_cm-1": 18, "speed_km_per_s": 2.1, "lifetime_ps": 27, "percent_of_heat": 2.0}, {"branch": 3, "at": "q = (0, 1/5, 0)", "equivalent_wavevectors": 2, "frequency_cm-1": 11, "speed_km_per_s": 2.5, "lifetime_ps": 42, "percent_of_heat": 1.9}, {"branch": 2, "at": "q = (1/15, 0, 0)", "equivalent_wavevectors": 2, "frequency_cm-1": 11, "speed_km_per_s": 2.1, "lifetime_ps": 40, "percent_of_heat": 1.7}, {"branch": 2, "at": "q = (1/15, 1/5, 1/5)", "equivalent_wavevectors": 8, "frequency_cm-1": 20, "speed_km_per_s": 2.0, "lifetime_ps": 15, "percent_of_heat": 1.7}, {"branch": 3, "at": "q = (1/15, 1/5, 0)", "equivalent_wavevectors": 4, "frequency_cm-1": 21, "speed_km_per_s": 3.2, "lifetime_ps": 11, "percent_of_heat": 1.7}, {"branch": 2, "at": "q = (0, 0, 1/5)", "equivalent_wavevectors": 2, "frequency_cm-1": 13, "speed_km_per_s": 2.1, "lifetime_ps": 31, "percent_of_heat": 1.6}, {"branch": 1, "at": "q = (1/15, 1/5, 0)", "equivalent_wavevectors": 4, "frequency_cm-1": 11, "speed_km_per_s": 1.6, "lifetime_ps": 36, "percent_of_heat": 1.5}], "heat_capacity_weighted_anharmonic_linewidth_percent_of_frequency": 4.5, "that_linewidth_without_four_phonon_scattering_percent": 3.0, "cubic_forces_at_classical_thermal_displacements_percent_of_harmonic": 30, "four_phonon_percent_of_heat_carrying_phonons_scattering": 23, "tunnelling_percent_of_conductivity": 14}, "ground_state": {"method": "r²SCAN+rVV10", "program": "our DFT code", "energy_above_hull_meV_per_atom": 0, "magnetic_order_without_4f_moments": "antiferromagnetic"}, "notes_on_the_results": {"notes": ["The forces are those of the antiferromagnetic state that was calculated, at 0 K. Its spins then have less symmetry than the crystal, so the fit averages the force constants over their domains, and misses the harmonic forces by 0.4%. Heat that the spins carry is left out, and so is their scattering of phonons. That scattering would lower the lattice's part, above all where the spins are disordered. In our test at 300 K, MnF₂, MnO and MnTe, and NiO and Fe₂O₃ with a U, came out at 0.7 to 1.4 times their measured conductivities, but Cr₂O₃ at 3.4 times.", "The conductivity would be 31% higher without four-phonon scattering, and 1% lower in the relaxation-time approximation.", "Our own correction for the longest sound waves, which phono3py's mesh samples poorly, gives 8% of the conductivity.", "The grains' walls are taken to scatter every phonon. The conductivity in grains includes 0.10 W/(m K) of tunnelling, which was calculated again with the walls' scattering added to the modes' widths. The values by axis within one grain include tunnelling.", "Tunnelling isn't calculated again for the mean values without four-phonon scattering and with one isotope of each element, but is held at 0.10 W/(m K).", "By the fitted force constants, the lowest optical mode at Γ is 35 cm⁻¹, with 39% of its kinetic energy on Cs, 32% on Sm and 27% on Se (19% on Se2); and the lowest mode of the waves that double the cell, at q = (0, 0, 1/2), is 20 cm⁻¹, moving the atoms mostly along b, with 39% of its kinetic energy on Se (28% on Se2 and 11% on Se1), 29% on Cs and 25% on Sm. Under 40 cm⁻¹ the fit can be off by tens of cm⁻¹, and can hide a weak instability. A mode can be low because its atoms are heavy, so these shares needn't show which atom is held most loosely.", "At 600 K its phonons are strongly damped. Heat then also shifts their frequencies, which is left out, and can change the value by a third or more.", "A separate calculation of its harmonic spectrum, by frozen waves, found no imaginary mode at its own wavevectors."]}, "run_times": {"this_property": ["Drawing of randomly displaced supercells: 2 s on 4 vCPUs (AMD EPYC).", "Our DFT code, r²SCAN+rVV10 single point, 62 runs (spin-polarised): from 47 s (72 atoms, 4 k-points) to 5.5 min (120 atoms, 2×2×2 k-mesh) on 16 vCPUs (AMD EPYC), summing to 99 min.", "Our DFT code, PBEsol+U single point (24 atoms, 12 k-points, spin-polarised): 52 s on 4 vCPUs (AMD EPYC).", "Our DFT code, PBEsol+U single point (24 atoms, 60 k-points, spin-polarised): 39 s on 16 vCPUs (AMD EPYC).", "Our DFT code, PBEsol+U relaxation (24 atoms, 12 k-points, spin-polarised, 6 steps): 1.7 min on 16 vCPUs (AMD EPYC).", "Our DFT code, PBEsol+U single point with band energies, 2 runs (24 atoms, 60 k-points, spin-polarised): 47 s (bands at 26 k-points) and 81 s (bands at 50 k-points) on 16 vCPUs (AMD EPYC).", "Our DFT code, PBEsol+U DFPT permittivity and Born charges with their ground state (24 atoms, 24 k-points, 192-point k-mesh for the field's response in a reduced basis, spin-polarised): 18 min on 32 vCPUs (Intel Xeon).", "phono3py and FourPhonon, phonon Boltzmann transport with three-phonon scattering and randomly sampled four-phonon processes, after a fit of force constants to given forces (12 atoms, 750 three-phonon q-points): 3.6 min on 16 vCPUs (AMD EPYC).", "Together these used 38 vCPU-hours."]}}